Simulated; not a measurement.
{"formula": "Ag2Te2S", "space_group": "C2/m", "property": "lattice thermal conductivity", "of": {"temperature_K": 600}, "method": {"name": "the phonons' Boltzmann equation with three-phonon, four-phonon and isotope scattering but none by electrons, and wave-like tunnelling between branches, on forces from r²SCAN+rVV10", "program": "The DFT code, phono3py 4.13 and FourPhonon 1.3, with our own scripts for the force constants", "known_error": "In our tests near 300 K, some in PBEsol, crystals that were too anharmonic for this method or had imaginary modes came out at 0.3 to 4 times the measured value."}, "notes": ["Te and S are ordered here on sites with like surroundings, over which a real sample may mix them at random. The conductivity is the ordered model's. Scattering by disorder is left out, so the disordered alloy's may be several times lower, above all where it mixes unlike masses.", "An element's sites are numbered in the order in which the structure lists them.", "The supercells' electrons are smeared by 0.2 eV, which weakens any anomaly that comes from the Fermi surface.", "Wavevectors q are in the reciprocal axes of the conventional cell.", "The values leave out spin–orbit coupling."], "caution": "Some of these results are doubtful; see the notes after them.", "values": {"conductivity_W_per_m_K": null}, "structure": {"cell": {"a": 17.486, "b": 4.257, "c": 7.186, "beta": 90.81}, "sites": [["Ag", "4i", 0.0667, 0, 0.1145], ["Ag", "4i", 0.3352, 0, 0.3199], ["Te", "4i", 0.0525, 0, 0.6458], ["Te", "4i", 0.2753, 0, 0.6987], ["S", "4i", 0.3653, 0, 0.9591]], "relaxed_in": "r²SCAN+rVV10", "starting_structure": "a calculated one from the Alexandria database"}, "ground_state": {"method": "r²SCAN+rVV10", "program": "dft", "energy_above_hull_meV_per_atom": 72, "magnetic_order": "none"}, "notes_on_the_results": {"notes": ["The conductivity isn't settled, since in displacements as large as thermal motion's at 600 K the cubic forces are 42.9% of the harmonic ones, and we trust force constants of the lattice at rest only up to 30%. The fitted force constants give no imaginary phonon.", "Its phonons' widths are on average 26.2% of their frequencies, counting none as over 100%, where we trust this perturbation theory only up to 8%. Without four-phonon scattering, whose calculated rates are unsure once they are so high, the mean width would be 11.9%. The solution itself came to 0.34 W/(m K), as a mean over directions. That and the figures below may be far off, and count as no values. In our tests, crystals that were too anharmonic mostly came out at 0.4 to 0.9 times their measured conductivities, but CuI at 4 times. The force constants were fitted to the forces in 142 randomly displaced supercells, without the long-range forces of Born charges, which need a gap.", "By direction, the solution came to 0.34 W/(m K) along a, 0.35 along b and 0.32 along c.", "In r²SCAN+rVV10 the crystal has no gap, or one of under 0.1 eV. Heat that electrons carry, which is most of a good metal's, is left out, and so is their scattering of phonons. In our test, InAs, InSb and black phosphorus, whose calculated gaps are under 0.1 eV, came within 13% of their measured conductivities. Cu, TiC and θ-TaN came within 15% of the lattice's part in published calculations that have that scattering, but W was 4 times as high. Al was about 2 to 3.5 times as high as published even without it. TiN, HfN, TaC and NbC, which were checked for their high values, were 4 to 9 times as high as published lattice parts.", "The heat capacity is 1.53 MJ/(m³ K). In displacements as large as classical thermal motion's, the cubic forces are 43% of the harmonic ones. The strongest bonds set that figure, which says little of a loosely held atom. Over all the modes, most of which carry little heat, the phonons' widths are on average 26.2% of their frequencies, and would be 11.9% without four-phonon scattering. Four-phonon collisions make 41% of the scattering of those that carry the heat.", "Half of the heat is carried by phonons below 22 cm⁻¹, and nine tenths below 74, in a spectrum that reaches 310 and whose widest gap runs from 252 to 299. Half is carried by free paths of over 1.4 nm, in modes that hold 1.7% of the heat capacity. Half is carried by phonons that are faster than 1.1 km/s, and half by those that live longer than 1.2 ps. These medians follow whichever modes still carry the heat, so more scattering can raise them.", "By frequency, in steps of 10 cm⁻¹ from zero, the shares of the heat are 12, 32, 17, 11, 9, 4, 3, 4 and 3%, with 5% above 90. By branch, counted from the lowest at each wavevector, the first 6 carry 16, 33, 8, 4, 4 and 4%, and the other 24 together 31%.", "These are the 8 modes with the largest shares of the heat on this mesh of 918 wavevectors, each with its number of equivalent wavevectors, its frequency, speed and lifetime, and their joint share: branch 2 at q = (1/3, 1/17, 0), ×4, 12 cm⁻¹, 1.8 km/s, 13 ps, 4.0%; branch 2 at q = (1/3, 0, 0), ×2, 10 cm⁻¹, 1.6 km/s, 16 ps, 2.9%; branch 2 at q = (0, 1/17, 0), ×2, 5 cm⁻¹, 1.1 km/s, 54 ps, 2.7%; branch 2 at q = (0, 1/17, 1/9), ×4, 11 cm⁻¹, 1.7 km/s, 9.4 ps, 2.2%; branch 1 at q = (0, 0, 1/9), ×2, 5 cm⁻¹, 1.1 km/s, 38 ps, 2.1%; branch 2 at q = (1/3, 2/17, 0), ×4, 14 cm⁻¹, 1.8 km/s, 7.9 ps, 1.9%; branch 2 at q = (0, 0, 1/9), ×2, 8 cm⁻¹, 1.8 km/s, 12 ps, 1.9%; branch 3 at q = (1/3, 0, 0), ×2, 20 cm⁻¹, 3.0 km/s, 2.8 ps, 1.6%. The modes nearest Γ also stand for the longer waves that the mesh misses, so their shares, and those of the lowest frequencies, depend on the mesh. The four-phonon rates are sampled at random, so the lifetime and share of a mode that is scattered mostly that way can be far off.", "It would be 36% higher without four-phonon scattering, the same with one isotope of each element, and the same by relaxation times, which treat every collision as resisting the flow. Tunnelling between modes gives 65% of it, or 0.22 W/(m K), which is left out of the shares of the heat above. Our own correction for the longest sound waves, which phono3py's mesh samples poorly, gives 4% of the conductivity. In grains of 100 nm, whose walls scatter every phonon, it is 0.33 W/(m K), or 97% as much. That includes 0.22 W/(m K) of tunnelling, which was calculated again with the walls' scattering added to the modes' widths. Of the heat in those grains, tunnelling aside, half is carried below 24 cm⁻¹ and nine tenths below 77, and the lowest three branches carry 54%. With tunnelling, the conductivity within such a grain is 0.33 W/(m K) along a, 0.34 along b and 0.32 along c. Tunnelling isn't calculated again for the mean values without four-phonon scattering and with one isotope of each element, but is held at 0.22 W/(m K).", "By the fitted force constants, the lowest optical mode at Γ is 26 cm⁻¹, moving the atoms mostly along b, with 76% of its kinetic energy on Ag (72% on Ag1) and 16% on S; and the lowest mode of the waves that double the cell, at q = (1, 0, 1/2), is 6 cm⁻¹, with 62% of its kinetic energy on Ag (42% on Ag1 and 20% on Ag2) and 35% on Te (20% on Te1 and 15% on Te2). Under 40 cm⁻¹ the fit can be off by tens of cm⁻¹, and can hide a weak instability. A mode can be low because its atoms are heavy, so these shares needn't show which atom is held most loosely.", "At 600 K its phonons are strongly damped. Heat then also shifts their frequencies, which is left out, and can change the value by a third or more.", "In its harmonic spectrum, by frozen waves, a mode at Γ or on the zone's boundary is too soft, beside the calculation's noise, to be sure of its frequency or that it's real."]}, "run_times": {"this_property": ["Drawing of randomly displaced supercells: 1 s on 4 vCPUs (Intel Xeon).", "r²SCAN+rVV10 single point, 146 runs: from 16 s (30 atoms, 3×3×3 k-mesh) to 69 s (50 atoms, 40 k-points) on 16 vCPUs (AMD EPYC), summing to 77 min.", "phono3py and FourPhonon, phonon Boltzmann transport with three-phonon scattering and randomly sampled four-phonon processes, after a fit of force constants to given forces (10 atoms, 918 three-phonon q-points): 4.1 min on 16 vCPUs (Intel Xeon).", "Together these used 21 vCPU-hours."]}}